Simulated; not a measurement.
{"formula": "BaAg2GeTe3Se", "space_group": "P1", "property": "refractive index and optical absorption", "method": {"name": "r²SCAN+rVV10 by independent particles, moved to HSE06's gap, without excitons, local fields, phonons or spin–orbit coupling", "program": "dft"}, "notes": ["If p, d or f levels of Te form a band edge, spin–orbit coupling mixes them, which can brighten a weak or forbidden transition, though not one that parity forbids.", "Coordinates of k are in the reciprocal axes of the conventional cell.", "The remaining notes are on the crystal's structure and ground state.", "The ground state's two gaps alone don't show whether spin–orbit coupling has inverted the bands.", "r²SCAN+rVV10 puts Cu's and Ag's filled d levels too high, so such a compound's gap is typically 0.6 to 1.1 eV too narrow, and can close."], "caution": "Some of these results are doubtful; see the notes after them.", "values": {"refractive_index_at_589_nm": null, "onset_of_direct_absorption_at_1_per_μm_eV": null}, "structure": {"cell": {"a": 6.825, "b": 6.756, "c": 6.933, "alpha": 111.45, "beta": 115.03, "gamma": 101.36}, "sites": [["Ag", "1a", 0, 0, 0], ["Ag", "1a", 0.3755, 0.3842, 0.0703], ["Ba", "1a", 0.1557, 0.6787, 0.5018], ["Ge", "1a", 0.675, 0.1543, 0.5048], ["Te", "1a", 0.0327, 0.5321, 0.8976], ["Te", "1a", 0.3056, 0.2029, 0.4971], ["Te", "1a", 0.6387, 0.13, 0.1082], ["Se", "1a", 0.7021, 0.8171, 0.5259]], "relaxed_in": "r²SCAN+rVV10", "starting_structure": "a calculated one from the Open Quantum Materials Database"}, "ground_state": {"method": "r²SCAN+rVV10", "program": "dft", "energy_above_hull_meV_per_atom": 30, "magnetic_order": "none"}, "notes_on_the_results": {"notes": ["The unshifted direct gap is under 0.15 eV. The dipoles grow as one over that gap, and a shift doesn't shrink them, so the absorption near the edge can be far too high. So none of the figures in these notes is given as a value.", "Optical spectrum by independent particles, in the DFT code with r²SCAN+rVV10, without excitons, local fields, phonons or spin–orbit coupling. Every transition is moved up by 0.09 eV, which makes the least direct gap 0.21 eV, as in HSE06. That is also its band gap.", "The transition across r²SCAN+rVV10's least direct gap, at a point near k = (0.57, 0.36, −0.49), is weak: its Kane energy 2|p|²/m is 0.62 eV, as a mean over polarisations. No transition at that point up to 3.0 eV higher has a mean Kane energy of 1 eV. But absorption is strong just above that gap, from transitions at other k-points, so this one doesn't describe the edge, which is given no Kane energy.", "Averaged over polarisations, absorption reaches 1 per μm (10⁴ cm⁻¹) at 0.21 eV, which is at the band gap of 0.21 eV, and 10 per μm at 0.30 eV. At 589 nm (2.10 eV) it is 8.1 per μm.", "The polarisations' onsets lie close together: their spread, from where one reaches 1 per μm to where all do, is 0.01 eV.", "Up to 7 eV, the mean ε₂, smoothed by 0.1 eV, has peaks of 14 at 0.3 eV, 9.4 at 2.8 eV and 10 at 4.8 eV.", "With the ions held, the mean permittivity is 18.54 in the static limit, for a long-wave index of 4.31 and a birefringence of 0.652. At 589 nm the mean refractive index is 3.43 (3.29 at 14° from c, 3.42 nearly perpendicular to the ac plane and 3.59 at 12° from a), with a birefringence of 0.299. That photon's energy lies above the direct gap, so the index there is the real part of a complex one, and can change fast with the wavelength. The mean index rises by 0.1995 from 656 to 486 nm, for an Abbe number of 12.3, which doesn't count, since the crystal absorbs at or near those wavelengths.", "Sunlight (AM1.5G) offers 69.0 mA/cm² above the band gap of 0.21 eV, of which a film 500 nm thick on a mirror, with no reflection at its front, absorbs 58.3. With only the radiative loss of a perfect absorber with that gap, the film's efficiency would be 1.4%."], "on_the_method": {"known_error": "Our tests don't cover a spectrum that fails its checks."}}, "run_times": {"this_property": ["HSE06 single point with band energies, 3 runs (8 atoms, 4×4×4 k-mesh): from 38 s (bands at 7 k-points) to 43 s (bands at 4 k-points) on 16 vCPUs (AMD EPYC), summing to 2.0 min.", "HSE06 single point (8 atoms, 4×4×4 k-mesh): 27 s on 16 vCPUs (AMD EPYC).", "r²SCAN+rVV10 single point with independent-particle optics (8 atoms, 150 k-points, 112 bands, k·p interpolation between the k-points): 42 s on 16 vCPUs (AMD EPYC).", "r²SCAN+rVV10 single point with independent-particle optics (8 atoms, 150 k-points, 1 k-point for the optics, 17 empty bands): 37 s on 16 vCPUs (AMD EPYC).", "Together these used 60 vCPU-minutes."]}}